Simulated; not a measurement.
{"formula": "Pu7GeBr12", "space_group": "R-3", "property": "magnetic ground state among collinear orders", "method": {"name": "r²SCAN+U (U = 1 eV on Pu)", "program": "dft", "known_error": "Our tests don't give its error for the magnetic order of a compound of Np or Pu, and it can choose the wrong order, or give one to a crystal that really has none."}, "notes": ["The moments are spins alone, and a site's is that within a sphere whose radius is about 0.4 of its atom's shortest bond.", "A label such as Pu1 counts that element's sites, in the structure's order.", "The values with spin–orbit coupling rest on a further run, with no atom moved and the spins started along c. All the others leave it out. A small change in an actinide's spin doesn't show that the coupling matters little.", "The polarisation is averaged over about 0.1 eV.", "The moments on plutonium are the spins alone, without the orbital moment, which opposes the spin and is usually as large or larger. The real moments on plutonium, and their order, may be quite different, and in many such metals they vanish. With five 5f electrons plutonium's real moment is about 1 μB at most, and with six it is zero, so a larger spin here doesn't mean a larger real moment."], "caution": "Some of these results are doubtful; see the notes after them.", "structure": {"cell": {"a": 15.407, "c": 10.692}, "sites": [["Pu", "3a", 0, 0, 0], ["Pu", "18f", 0.042, 0.1734, 0.3415], ["Ge", "3b", 0, 0, 0.5], ["Br", "18f", 0.0243, 0.5824, 0.1603], ["Br", "18f", 0.0434, 0.1732, 0.8298]], "relaxed_in": "r²SCAN+U (U = 1 eV on Pu)", "starting_structure": "a calculated one from the Alexandria database"}, "values": {"magnetic_order": "ferromagnetic", "kind_of_order_is_decided_in_this_method": true, "net_moment_μB_per_formula_unit": 40.0, "magnetisation_T": 0.64, "site_moments_μB": {"Pu1": 5.5, "Pu2": 5.28, "Ge": -0.18, "Br2": -0.03}, "spin_polarisation_at_fermi_level_percent": 100, "whole_band_gap_of_the_insulating_spin_eV": 2.19, "with_spin_orbit": {"sizes_of_spin_moments_μB": {"Pu": {"from": 5.07, "to": 5.31}, "Ge": 0.18}, "net_spin_moment_μB_per_formula_unit": 39.02}, "without_it_on_the_same_k_points": {"sizes_of_spin_moments_μB": {"Pu": {"from": 5.28, "to": 5.5}, "Ge": 0.18}, "net_spin_moment_μB_per_formula_unit": 40.0}, "list_of_orders": [{"order": "parallel spins", "energy_meV_per_magnetic_atom": 0}, {"order": "spins opposed in none of the Pu2–Pu2 pairs at 4.16 Å, none of the Pu1–Pu2 pairs at 4.38 Å, 2/3 of the Pu2–Pu2 pairs at 4.49 Å and 2/3 at 6.08 Å", "energy_meV_per_magnetic_atom": 7.6}, {"order": "spins opposed in none of the Pu2–Pu2 pairs at 4.16 Å, all of the Pu1–Pu2 pairs at 4.38 Å, none of the Pu2–Pu2 pairs at 4.49 Å and none at 6.08 Å", "energy_meV_per_magnetic_atom": 14.5}, {"order": "spins opposed in all of the Pu2–Pu2 pairs at 4.16 Å, all of the Pu1–Pu2 pairs at 4.38 Å, none of the Pu2–Pu2 pairs at 4.49 Å and all at 6.08 Å", "energy_meV_per_magnetic_atom": 50}]}, "ground_state": {"method": "r²SCAN+U", "program": "dft", "energy_above_hull_meV_per_atom": 0}, "notes_on_the_results": {"notes": ["By their coarse meshes of k-points, the list's energies can be several meV off.", "The lowest calculated mixture of competing phases rests on the fitted energy of Pu, with which that metal's compounds can be off by 1 eV for each of its atoms. Alloys and other metal-rich compounds of Pu are left out in r²SCAN+U, and one of them might lower the mixture.", "The pairs that Br bridges at over 140° are Pu–Br–Pu at 6.08 Å (176°).", "This is the lowest state found from ten collinear starts. The list's distances and energies, per Pu, are from rougher runs with fewer k-points, on the structure relaxed from parallel spins. The list leaves out further states, from +17.0 up.", "The electrons with a U may settle in several states, and this is the lowest that a search found in this cell.", "It is a half-metal, with its gap in the minority spin.", "The crystal comes out as a metal with its U, which suits insulators: a U favours moments, and an order of charges or orbitals that would open a gap can be missed.", "Spin–orbit coupling takes the ground state's density of states at the Fermi level from 0.68 to 0.83 per eV per atom."]}}